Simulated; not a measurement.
{"formula": "C16H23NO8", "space_group": "P1", "property": "relaxed structure and formation energy", "method": {"name": "r²SCAN+rVV10", "program": "dft", "known_error": "On molecular and organic crystals with hydrogen in our tests, none with a Hubbard U, it put 14 formation energies 0.1 eV per atom below their measured enthalpies, and made volumes 5% too small, on average. Its competing phases and elements may have used any of our builds. Put on one zero, their energies agreed within 0.13 meV per atom in nine of ten, but about one magnetic run in fifty ended in another state."}, "notes": ["A learned potential took the relaxation's first steps, and DFT finished it. No distortion of lower symmetry was looked for, except any that an order of spins or orbitals brings, so the crystal may be unstable against one.", "The hull is built from a list of measured and predicted phases of these elements, in the same method. Most of those were relaxed by a learned potential and then loosely by DFT, which in a few left the potential's cell as it was.", "The formation energy leaves out zero-point energy, which matters with so much hydrogen.", "The cohesive energy is relative to free atoms, and not to free molecules.", "An organic compound can lie far above the hull and still keep, since its bonds change only over high barriers.", "The groups are judged by their atoms' distances, and leave out bonds to metals.", "A label such as C1 counts that element's sites, in the structure's order.", "The formation energy is relative to graphite, H₂ molecules, O₂ molecules and N₂ molecules.", "Our list of phases has no other structure of this formula, so none was compared.", "In a crystal of molecules, the gap in r²SCAN+rVV10 was typically 35 to 45% narrower than by G₀W₀ in our tests."], "caution": "Some of these results are doubtful; see the notes after them.", "values": {"formation_energy_eV_per_atom": -0.332, "energy_above_hull_meV_per_atom": 260, "cohesive_energy_eV_per_atom": 4.6, "band_gap_eV": 2.71, "gap_is_direct": false, "least_direct_gap_eV": 2.73, "density_g_per_cm3": 1.47, "volume_Å3_per_atom": 8.43, "magnetic_order": "none", "covalent_groups_of_non_metals_per_formula_unit": {"C16H23NO8": 1}, "dimensions_of_bonding": 0, "is_polar": true, "nearest_neighbours_Å": {"C–H": 1.08, "C–O": 1.21, "O–N": 1.23, "C–C": 1.33}, "neighbours": {"C1, C9 and C12": "1 H at 1.09 to 1.10 Å, 1 O at 1.43 to 1.45 Å and 2 C at 1.49 to 1.53 Å", "C2, C4, C5, C6 and C16": "2 H at 1.09 to 1.10 Å (106 to 108° apart) and 2 C at 1.52 to 1.53 Å (C–C–C 110 to 111°)", "C3 and C10": "3 H at 1.09 Å and 1 C at 1.49 Å", "C7": "2 O at 1.21 and 1.35 Å (123° apart) and 1 C at 1.49 Å", "C8": "1 H at 1.08 Å and 2 C at 1.33 and 1.49 Å (C–C–C 120°)", "C11": "2 C at 1.33 and 1.50 Å and 1 N at 1.46 Å", "C13": "2 H at 1.09 Å (110° apart), 1 O at 1.44 Å and 1 C at 1.51 Å (O–C–C 110°)", "C14": "2 O at 1.21 and 1.35 Å (123° apart) and 1 C at 1.49 Å", "C15": "1 H at 1.10 Å, 2 O at 1.39 and 1.41 Å and 1 C at 1.50 Å", "H1, H2, H3, H4, H5, H6, H7, H8, H9, H10, H11, H12, H13, H14, H15, H16, H17, H18, H19, H20, H21, H22 and H23": "1 C at 1.08 to 1.10 Å", "O1 and O4": "1 C at 1.21 Å", "O2 and O6": "1 N at 1.23 Å", "O3, O5, O7 and O8": "2 C at 1.35 to 1.45 Å (113 to 117° apart)", "N": "2 O at 1.23 Å (124° apart) and 1 C at 1.46 Å"}, "lowest_mixture_of_other_formulas": [{"formula": "H2O", "space_group": "R-3", "share_of_atoms": 0.438, "formation_energy_eV_per_atom": -1.067, "structure_is_from": "the Materials Project"}, {"formula": "C", "share_of_atoms": 0.312}, {"formula": "NH3·H2O", "space_group": "Pbca", "share_of_atoms": 0.146, "formation_energy_eV_per_atom": -0.675}, {"formula": "CH4", "space_group": "I-43m", "share_of_atoms": 0.104, "formation_energy_eV_per_atom": -0.258, "structure_is_from": "the Materials Project"}], "energy_above_that_mixture_meV_per_atom": 260}, "measured": ["Measured at 100 K: a = 5.445 Å, b = 8.372 Å, c = 9.793 Å, α = 84.24°, β = 83.54° and γ = 78.23° (Journal of Organic Chemistry, 2013; COD 4028530). The relaxed volume is 6.5% smaller. In the measured cell, the relaxed fractional coordinates put the farthest atom 0.40 Å from its measured place.", "Measured: volume 9.02 Å³/atom (100 K, diffraction)."], "structure": {"cell": {"a": 5.34, "b": 8.206, "c": 9.624, "alpha": 80.87, "beta": 85.3, "gamma": 76.67}, "sites": [["C", "1a", 0, 0, 0], ["C", "1a", 0.0121, 0.1674, 0.0446], ["C", "1a", 0.0439, 0.4298, 0.4235], ["C", "1a", 0.1812, 0.0886, 0.7601], ["C", "1a", 0.195, 0.2581, 0.8019], ["C", "1a", 0.2268, 0.24, 0.9601], ["C", "1a", 0.3854, 0.7144, 0.6486], ["C", "1a", 0.468, 0.7443, 0.3328], ["C", "1a", 0.4738, 0.8711, 0.4268], ["C", "1a", 0.4957, 0.6329, 0.7866], ["C", "1a", 0.6391, 0.724, 0.2252], ["C", "1a", 0.6586, 0.9848, 0.3687], ["C", "1a", 0.7315, 0.0667, 0.4844], ["C", "1a", 0.837, 0.3356, 0.4712], ["C", "1a", 0.8522, 0.8173, 0.192], ["C", "1a", 0.9636, 0.0183, 0.8432], ["H", "1a", 0.0352, 0.7287, 0.1734], ["H", "1a", 0.0411, 0.1498, 0.1577], ["H", "1a", 0.0182, 0.3524, 0.7731], ["H", "1a", 0.098, 0.4253, 0.3121], ["H", "1a", 0.1556, 0.0999, 0.647], ["H", "1a", 0.1794, 0.9059, 0.0262], ["H", "1a", 0.216, 0.3693, 0.4823], ["H", "1a", 0.2299, 0.3617, 0.9913], ["H", "1a", 0.2788, 0.9474, 0.4405], ["H", "1a", 0.3272, 0.667, 0.3581], ["H", "1a", 0.3655, -0.0015, 0.7813], ["H", "1a", 0.3538, 0.3051, 0.7427], ["H", "1a", 0.3419, 0.6355, 0.8684], ["H", "1a", 0.4127, 0.1551, 0.9866], ["H", "1a", 0.5634, 0.0815, 0.2855], ["H", "1a", 0.5599, 0.1342, 0.5376], ["H", "1a", 0.6449, 0.6921, 0.8126], ["H", "1a", 0.5849, 0.5008, 0.778], ["H", "1a", 0.7782, 0.1059, 0.8195], ["H", "1a", 0.8442, 0.9703, 0.56], ["H", "1a", 0.8256, 0.2555, 0.0261], ["H", "1a", 0.9547, 0.896, 0.8147], ["H", "1a", 0.9819, 0.559, 0.4463], ["O", "1a", 0.1696, 0.7222, 0.6145], ["O", "1a", 0.4555, 0.5258, 0.1494], ["O", "1a", 0.5604, 0.782, 0.5625], ["O", "1a", 0.6462, 0.3856, 0.543], ["O", "1a", 0.7874, 0.9351, 0.0726], ["O", "1a", 0.8198, 0.5679, 0.0509], ["O", "1a", 0.8906, 0.8889, 0.3107], ["O", "1a", 0.8914, 0.1828, 0.4263], ["N", "1a", 0.6367, 0.597, 0.1357]], "relaxed_in": "r²SCAN+rVV10", "before_relaxation": {"source": "a measured one from the Crystallography Open Database", "space_group": "P1", "cell": {"a": 5.445, "b": 8.372, "c": 9.793, "alpha": 84.24, "beta": 83.54, "gamma": 78.23}, "sites": [["C", "1a", 0, 0, 0], ["C", "1a", 0.015, 0.1618, 0.0519], ["C", "1a", 0.0324, 0.4185, 0.4039], ["C", "1a", 0.1818, 0.0849, 0.7654], ["C", "1a", 0.2006, 0.2485, 0.8154], ["C", "1a", 0.229, 0.2313, 0.9685], ["C", "1a", 0.3982, 0.7063, 0.6345], ["C", "1a", 0.4684, 0.7477, 0.3221], ["C", "1a", 0.4847, 0.8653, 0.4235], ["C", "1a", 0.5089, 0.6252, 0.7609], ["C", "1a", 0.6336, 0.7288, 0.2132], ["C", "1a", 0.6705, 0.9752, 0.3705], ["C", "1a", 0.7496, 0.0514, 0.4879], ["C", "1a", 0.8312, 0.3224, 0.4519], ["C", "1a", 0.8525, 0.8156, 0.1831], ["C", "1a", 0.9676, 0.0145, 0.8485], ["H", "1a", 0.007, 0.7354, 0.1527], ["H", "1a", 0.0453, 0.1455, 0.1506], ["H", "1a", 0.0472, 0.3305, 0.7963], ["H", "1a", 0.0779, 0.4102, 0.3048], ["H", "1a", 0.1518, 0.1004, 0.6667], ["H", "1a", 0.1596, 0.9204, 0.0166], ["H", "1a", 0.1812, 0.3748, 0.4538], ["H", "1a", 0.2316, 0.3399, 0.9994], ["H", "1a", 0.3143, 0.9344, 0.4446], ["H", "1a", 0.3381, 0.686, 0.3361], ["H", "1a", 0.3431, 0.0066, 0.7746], ["H", "1a", 0.3475, 0.2877, 0.7646], ["H", "1a", 0.3736, 0.6057, 0.8317], ["H", "1a", 0.3917, 0.1583, 0.986], ["H", "1a", 0.5904, 0.0637, 0.3039], ["H", "1a", 0.5988, 0.1125, 0.5396], ["H", "1a", 0.608, 0.6957, 0.7949], ["H", "1a", 0.6182, 0.5205, 0.74], ["H", "1a", 0.8041, 0.0866, 0.8312], ["H", "1a", 0.836, 0.9644, 0.5519], ["H", "1a", 0.8535, 0.2399, 0.0427], ["H", "1a", 0.9664, 0.9052, 0.8185], ["H", "1a", 0.9701, 0.5336, 0.4218], ["O", "1a", 0.1851, 0.7167, 0.6081], ["O", "1a", 0.4324, 0.5498, 0.1224], ["O", "1a", 0.5693, 0.774, 0.5487], ["O", "1a", 0.6238, 0.3772, 0.5008], ["O", "1a", 0.7892, 0.9341, 0.0729], ["O", "1a", 0.8047, 0.573, 0.0314], ["O", "1a", 0.8935, 0.8823, 0.3027], ["O", "1a", 0.9176, 0.1615, 0.4346], ["N", "1a", 0.6232, 0.6088, 0.1154]]}}, "notes_on_the_results": {"notes": ["The crystal's relaxation moved far from the starting structure.", "Its volume ends 6% smaller than in the measured structure from which it began. The calculation leaves out thermal and zero-point expansion.", "The strongest bonds, judged by their lengths, form separate C₁₆H₂₃O₈N groups, and the shortest contact between those is H–H at 2.27 Å. Between atoms other than H it is C–O at 3.03 Å.", "No moments survive from a start with parallel spins.", "The band gap is indirect, from a point near k = (0.12, 0, −0.25) to the zone-boundary point k = (0.5, 0.5, 0.5). The least direct gap lies at the zone-boundary point k = (0.5, 0, 0). Here k is in the reciprocal axes of the conventional cell."]}, "run_times": {"relaxation_and_ground_state": ["The learned potential PET-MAD, first guess at the structure, which DFT may not use (48 atoms): 52 s on 4 vCPUs (AMD EPYC).", "r²SCAN+rVV10 single point (48 atoms, 24 k-points, spin-polarised): 17 s on 16 vCPUs (AMD EPYC).", "r²SCAN+rVV10 relaxation, 3 runs (48 atoms): from 14 s (24 k-points, 2 steps) to 52 s (24 k-points, 15 steps) on 16 vCPUs (AMD EPYC), summing to 97 s.", "r²SCAN+rVV10 single point with band energies, 2 runs (48 atoms, 24 k-points): 26 s (bands at 78 k-points) and 33 s (bands at 114 k-points) on 16 vCPUs (AMD EPYC).", "Together these used 50 vCPU-minutes."]}}